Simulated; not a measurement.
{"formula": "Y6Rh2Bi", "space_group": "Immm", "property": "Bader charges", "method": {"name": "r²SCAN, with Bader's analysis of the density", "program": "our DFT code", "known_error": "In our tests on over 100 crystals, our DFT code's and VASP's mean charges of an element differed by 0.01 e in the median, and by about 0.3 e at most, in perchlorates, where our DFT code's match a calculation with all the electrons."}, "notes": ["Sites are numbered by element in the order of the structure's list, and are given only where an element's atoms differ by 0.05 e or more.", "A Bader charge is not an oxidation state: in a salt it's usually smaller, and in an alloy it also counts how the atoms share the space.", "Our own script averages the atoms' charges, and gives any maximum of the density on a bond between two like atoms of a non-metal or metalloid to those atoms.", "Electrons between the atoms, as in an electride, count as an atom's unless the density has a maximum there.", "The values leave out spin–orbit coupling."], "caution": "The crystal's structure or ground state is in some doubt; see the notes after the results.", "values": {"mean_charges_e": {"Y": 1.17, "Rh": -2.53, "Bi": -1.99}, "charges_of_unlike_sites_e": {"Y1": 0.87, "Y2": 1.3, "Y3": 1.36, "Rh1": -2.44, "Rh2": -2.62, "Bi1": -2.11, "Bi2": -1.87}, "mean_basin_volumes_Å3": {"Y": 21.7, "Rh": 33.3, "Bi": 45.8}}, "structure": {"cell": {"a": 9.46, "b": 9.827, "c": 10.438}, "sites": [["Y", "8l", 0, 0.2923, 0.231], ["Y", "8m", 0.188, 0, 0.1693], ["Y", "8n", 0.2952, 0.3203, 0], ["Rh", "4g", 0, 0.1622, 0], ["Rh", "4i", 0, 0, 0.3655], ["Bi", "2b", 0, 0.5, 0.5], ["Bi", "2d", 0.5, 0, 0.5]], "relaxed_in": "r²SCAN", "starting_structure": "a calculated one from the Alexandria database"}, "ground_state": {"method": "r²SCAN", "program": "our DFT code", "energy_above_hull_meV_per_atom": 66, "magnetic_order": "ferromagnetic", "kind_of_order_is_decided_in_this_method": false}, "notes_on_the_results": {"notes": ["The remaining notes are on the crystal's structure and ground state.", "DFT often gives a metal weak moments that the real one lacks, so this one's may not be real."]}, "run_times": {"this_property": ["Our DFT code, r²SCAN single point with Bader charges (18 atoms, 192 k-points, spin-polarised): 94 s on 16 vCPUs (Intel Xeon)."]}}